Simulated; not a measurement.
{"formula": "KCdSb", "space_group": "P4/nmm", "property": "point defect", "of": {"defect": "Sb vacancy"}, "method": {"name": "HSE06 supercell at one k-point, with the atoms held where r²SCAN+rVV10 left them after a search in PBEsol, and corrected for its size", "program": "VASP 6.6.1, with our DFT code for the band gap and the permittivities, and pydefect 0.10.1 for the correction", "known_error": "Seven anion vacancies' levels were 0.5 eV from measured ones on average; those tests had no host whose gap r²SCAN closes."}, "notes": ["A shallow level's depth isn't the hybrid's own, since the model takes its mass and permittivity from the study in r²SCAN.", "The remaining notes are on the crystal's structure and ground state.", "A real form can lie above another if it is made at high pressure or temperature. DFT can also misrank two forms, as r²SCAN puts rutile above anatase, and hcp Co above bcc."], "caution": "Some of these results are doubtful; see the notes after them.", "structure": {"origin_choice": 2, "cell": {"a": 4.786, "c": 8.218}, "sites": [["K", "2c", 0.25, 0.25, 0.3431], ["Cd", "2a", 0.75, 0.25, 0], ["Sb", "2c", 0.25, 0.25, 0.7877]], "relaxed_in": "r²SCAN+rVV10", "starting_structure": "a calculated one from the Materials Project"}, "values": {"host_band_gap_eV": 0.37, "stable_charges": [1, 0], "further_charges_may_be_stable": true, "transition_levels": [{"charges": "+1/0", "above_valence_band_eV": 0.36, "below_conduction_band_eV": 0.01, "kind": "shallow donor"}]}, "ground_state": {"method": "r²SCAN+rVV10", "program": "our DFT code", "energy_above_hull_meV_per_atom": 6, "magnetic_order": "none"}, "notes_on_the_results": {"notes": ["Charges from +3 to +1 were calculated, in a supercell of 48 atoms whose images lie 12.6 Å apart. There, at one mean-value k-point, away from Γ, VASP relaxed six defect structures with PBEsol, and then, with r²SCAN+rVV10, the best at each charge that the defect held. A relaxation stops, often at its first step in the second functional, once it is predicted to gain under 4 meV more in the first or 8 meV in the second, and that gain is counted. One that runs out of steps may have up to 50 meV left. The size correction (after Kumagai and Oba) uses a static permittivity of 9.7 to 19.0 by axis, from our DFT code's perturbation theory with r²SCAN. That functional gives this crystal a direct gap of only 0.08 eV, so the permittivity is a rough one, from a coarse k-mesh that avoids the points of high symmetry.", "VASP then ran HSE06 on two of the defect's structures and on the perfect cell, with the atoms held. Those are the states that were stable in r²SCAN or might become so, and the hybrid hasn't tested any other charge. The valence-band top is the perfect cell's highest level, moved by r²SCAN's step from its k-point to the true top, and the gap of 0.4 eV is HSE06's by our DFT code. Spin–orbit coupling is left out, and may narrow that gap by up to a few tenths of an eV.", "As the Fermi level rises through the gap, the defect's charge goes from +1 to 0. (+1/0) is shallow: no supercell had that charge, and a hydrogen-like model with a calculated band mass of 0.19 free-electron masses binds it by roughly 0.011 eV. No negative state was found to be stable in the gap.", "Counting from the valence-band top, the study from r²SCAN+rVV10's energies, in the same gap, has (+1/0) shallow, about 0.011 eV from the conduction-band bottom by a hydrogen-like model.", "At a charge of +1, its 4 nearest Cd (at first 2.96 Å away) move about 0.2 Å inwards, and its 4 nearest K (at first 3.55 Å away) move about 0.05 Å outwards.", "No run was made at a charge of 0, so a deeper state there isn't ruled out. No run was made at a negative charge, since the search stops where PBEsol shows no level of the defect's own for more electrons, so such a state isn't ruled out.", "With so narrow a gap in r²SCAN the bands are far from parabolic, so the band mass is rough, and so is a shallow level's depth.", "In r²SCAN+rVV10 the crystal's bands meet or nearly do, so its step to the valence-band top is rough.", "The remaining notes are on the crystal's structure and ground state.", "The crystal lies 6 meV per atom above another structure of this formula, one built by analogy with a form of NaCdSb, in space group Pnma.", "In r²SCAN+rVV10, a gap as narrow as this crystal's is often half the real one, or less."]}, "run_times": {"this_property": ["Our DFT code, r²SCAN single point, 2 runs (6 atoms): 9 s (75 k-points) and 17 s (486 k-points) on 4 vCPUs.", "Our DFT code, r²SCAN single point with band energies, 4 runs (6 atoms, 256 k-points): from 11 s (bands at 4 k-points) to 20 s (bands at 126 k-points) on 4 vCPUs (AMD EPYC), summing to 58 s.", "Our DFT code, HSE06 single point with band energies, 6 runs (6 atoms, 72 k-points): from 50 s (bands at 3 k-points) to 77 s (bands at 6 k-points) on 16 vCPUs (AMD EPYC), summing to 6.1 min.", "Our DFT code, r²SCAN single point with band energies (6 atoms, 108 k-points, bands at 4 k-points): 6 s on 4 vCPUs (AMD EPYC).", "Our DFT code, r²SCAN DFPT permittivity and Born charges with their ground state (6 atoms, 75 k-points): 4.0 min on 4 vCPUs (AMD EPYC).", "Our DFT code, r²SCAN DFPT Γ-point phonons with their ground state (6 atoms, 75 k-points): 8.1 min on 4 vCPUs (AMD EPYC).", "pydefect, finite-size charge corrections, 11 runs: 2 to 3 s each on 4 vCPUs (AMD EPYC), summing to 29 s.", "Its runs, timed or not, include those on the perfect crystal, and the semilocal search for the defect's structures."]}}